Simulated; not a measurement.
{"formula": "CaMg2Zn", "space_group": "Cmcm", "property": "relaxed structure and formation energy", "method": {"name": "r²SCAN", "program": "dft", "known_error": "On alloys and other crystals with few anions or none in our tests, it missed measured formation enthalpies by 0.05 eV per atom and volumes by 1.5% on average. Its competing phases and elements may have used any of our builds. Put on one zero, their energies agreed within 0.13 meV per atom in nine of ten, but about one magnetic run in fifty ended in another state."}, "notes": ["A learned potential took the relaxation's first steps, and DFT finished it. No distortion of lower symmetry was looked for, except any that an order of spins or orbitals brings, so the crystal may be unstable against one.", "The hull is built from a list of measured and predicted phases of these elements, in the same method. Most of those were relaxed by a learned potential and then loosely by DFT, which in a few left the potential's cell as it was.", "The states at the Fermi level are averaged over about 0.1 eV.", "A label such as Mg1 counts that element's sites, in the structure's order.", "The formation energy is relative to fcc Ca, hcp Mg and hcp Zn."], "structure": {"cell": {"a": 3.679, "b": 22.108, "c": 4.803}, "sites": [["Ca", "4c", 0, 0.1124, 0.25], ["Mg", "4c", 0, 0.4627, 0.25], ["Mg", "4c", 0, 0.7423, 0.25], ["Zn", "4c", 0, 0.3379, 0.25]], "relaxed_in": "r²SCAN", "before_relaxation": {"source": "a calculated one from the Alexandria database", "space_group": "Cmcm", "cell": {"a": 3.601, "b": 22.535, "c": 4.84}, "sites": [["Ca", "4c", 0, 0.11, 0.25], ["Mg", "4c", 0, 0.4635, 0.25], ["Mg", "4c", 0, 0.7398, 0.25], ["Zn", "4c", 0, 0.3385, 0.25]]}}, "values": {"formation_energy_eV_per_atom": -0.111, "energy_above_hull_meV_per_atom": 64, "cohesive_energy_eV_per_atom": 1.86, "band_gap_eV": 0.0, "states_at_fermi_level_per_eV_per_atom": 0.52, "unenhanced_sommerfeld_coefficient_mJ_per_K2_per_mol_of_atoms": 1.24, "density_g_per_cm3": 2.62, "volume_Å3_per_atom": 24.42, "magnetic_order": "none", "dimensions_of_bonding": 3, "is_polar": false, "nearest_neighbours_Å": {"Mg–Zn": 2.76, "Ca–Zn": 3.22}, "neighbours": {"Ca": "4 Zn at 3.22 Å, 8 Mg (2 at 3.41, 4 at 3.45 and 2 at 3.79 Å) and 2 Ca at 3.68 Å", "Mg1": "1 Zn at 2.76 Å, 2 Mg at 2.91 Å and 6 Ca (4 at 3.45 and 2 at 3.79 Å) [2 more Mg at 3.68 Å]", "Mg2": "4 Zn (2 at 2.80 and 2 at 2.99 Å), 4 Mg at 3.04 Å and 2 Ca at 3.41 Å", "Zn": "5 Mg (1 at 2.76, 2 at 2.80 and 2 at 2.99 Å) and 4 Ca at 3.22 Å"}, "shortest_distances_of_other_pairs_Å": {"Zn–Zn": 3.68}, "lowest_mixture_of_other_formulas": [{"formula": "CaMg2", "space_group": "P6_3/mmc", "share_of_atoms": 0.6, "formation_energy_eV_per_atom": -0.131, "structure_is_from": "the Materials Project"}, {"formula": "CaMgZn5", "space_group": "Pnma", "share_of_atoms": 0.35, "formation_energy_eV_per_atom": -0.263, "structure_is_from": "Alexandria"}, {"formula": "Mg", "share_of_atoms": 0.05}], "energy_above_that_mixture_meV_per_atom": 59}, "notes_on_the_results": {"notes": ["The crystal lies 64 meV per atom above another structure of this formula, one from OQMD in space group Cmcm too but with its atoms arranged differently. That structure has a formation energy of −0.175 eV per atom and 24.2 Å³ per atom, and is listed with 8 atoms in its primitive cell. On its own mesh of k-points, that structure's gap is zero in r²SCAN.", "No moments survive from a start with parallel spins."]}, "run_times": {"relaxation_and_ground_state": ["The learned potential PET-MAD, first guess at the structure, which DFT may not use (8 atoms): 13 s on 4 vCPUs (AMD EPYC).", "r²SCAN single point, 4 runs (8 atoms): from 15 s (160 k-points, light settings) to 34 s (450 k-points) on 4 vCPUs (Intel Xeon), summing to 98 s.", "r²SCAN relaxation, 2 runs (8 atoms): 9 s (200 k-points, 5 steps) and 20 s (450 k-points, 4 steps) on 16 vCPUs (Intel Xeon).", "r²SCAN single point with band energies (8 atoms, 336 k-points, bands at 227 k-points): 12 s on 16 vCPUs (Intel Xeon).", "Together these used 18 vCPU-minutes."]}}